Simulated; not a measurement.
{"formula": "Sr2SeS", "space_group": "P4/mmm", "property": "band gap", "method": {"name": "HSE06, without phonons or spin–orbit coupling, but for the values that name the coupling", "program": "dft", "known_error": "In our tests on 150 semiconductors to which it gave 1 to 4 eV, HSE06 missed the measured gap by 0.3 eV on average, and was up to about 1 eV too narrow in ionic ones."}, "notes": ["In our tests on 16 gaps under 4 eV, HSE06 with the coupling was 0.2 eV narrower than measured on average, and it can be 1 eV narrower in an ionic crystal."], "caution": "The crystal's structure or ground state is in some doubt; see the notes after the results.", "values": {"band_gap_eV": 3.22, "gap_type": "direct", "valence_top_at": "Γ", "conduction_bottom_at": "Γ", "least_direct_gap_eV": 3.22, "band_gap_with_spin_orbit_eV": 3.12}, "structure": {"cell": {"a": 4.337, "c": 6.133}, "sites": [["Sr", "1a", 0, 0, 0], ["Sr", "1d", 0.5, 0.5, 0.5], ["Se", "1b", 0, 0, 0.5], ["S", "1c", 0.5, 0.5, 0]], "relaxed_in": "r²SCAN+rVV10", "starting_structure": "a calculated one from the Open Quantum Materials Database"}, "ground_state": {"method": "r²SCAN+rVV10", "program": "dft", "energy_above_hull_meV_per_atom": 14, "band_gap_eV": 2.7, "magnetic_order": "none"}, "notes_on_the_results": {"notes": ["The gap with spin–orbit coupling is HSE06's, less the 0.10 eV that the coupling takes from the gap in r²SCAN on this structure.", "The remaining notes are on the crystal's structure and ground state.", "Another structure of this formula, one from the Materials Project in space group R-3m, lies 8 meV per atom below the crystal."]}, "run_times": {"this_property": ["HSE06 single point with band energies (4 atoms, 72 k-points, bands at 1 k-point): 11 s on 16 vCPUs (AMD EPYC).", "r²SCAN single point, 2 runs (4 atoms): 5 s (72 k-points) and 8 s (360 k-points) on 4 vCPUs (AMD EPYC).", "r²SCAN single point with band energies, 2 runs (4 atoms, 72 k-points): 4 s (bands at 13 k-points) and 8 s (bands at 78 k-points) on 4 vCPUs (AMD EPYC).", "r²SCAN+SOC single point with band energies (4 atoms, 72 k-points, with a search for the band edges over many further k-points): 6 s on 16 vCPUs (AMD EPYC).", "Together these used 6.2 vCPU-minutes.", "Of these, the runs added for a study of the band edges with spin–orbit coupling (methods run: r²SCAN, r²SCAN+SOC) used 3.3 vCPU-minutes.", "A calculation may also rest on runs that weren't added for it."]}}